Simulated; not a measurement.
{"formula": "SnV3O9", "space_group": "Cc", "property": "band gap", "method": {"name": "HSE06, without phonons or spin–orbit coupling, but for the values that name the coupling", "program": "dft", "known_error": "In our tests on seven magnetic oxides of Ti or V, HSE06's gap was 0.9 to 2.2 eV wider than the measured one."}, "notes": ["The least direct gap is taken within one spin.", "HSE06 can hold up moments and open a false gap in a compound that is really a metal, as many with one d electron or a mixed valence are.", "That is with the moments along c, and is only an estimate, since a magnet's band edges may be other states in the two methods.", "Coordinates of k are in the reciprocal axes of the conventional cell.", "The remaining notes are on the crystal's structure and ground state.", "r²SCAN+U can choose the wrong magnetic order, or give one to a crystal that really has none.", "A U can give moments to a compound with one d electron that really has none, as it does the metal SrVO₃, and VO₂, whose ions really pair."], "caution": "The crystal's structure or ground state is in some doubt; see the notes after the results.", "structure": {"cell": {"a": 14.309, "b": 7.105, "c": 10.277, "beta": 126.4}, "sites": [["Sn", "4a", 0, 0.2454, 0], ["V", "4a", 0.127, 0.4051, 0.8166], ["V", "4a", 0.2528, 0.0352, 0.7539], ["V", "4a", 0.3676, 0.3997, 0.6778], ["O", "4a", 0.0189, 0.3616, 0.8359], ["O", "4a", 0.0951, 0.4582, 0.1597], ["O", "4a", 0.1479, 0.0941, 0.0941], ["O", "4a", 0.1921, 0.1821, 0.8156], ["O", "4a", 0.25, 0.4954, 0.504], ["O", "4a", 0.3235, 0.1726, 0.6962], ["O", "4a", 0.35, 0.1086, 0.4078], ["O", "4a", 0.4051, 0.4693, 0.3385], ["O", "4a", 0.4786, 0.3739, 0.6631]], "relaxed_in": "r²SCAN+U (U = 1 eV on V)", "starting_structure": "a calculated one from the Alexandria database"}, "values": {"band_gap_eV": 1.79, "gap_type": "indirect", "valence_top_at": "zone-boundary point k = (0.5, 0.5, 0)", "conduction_bottom_at": "zone-boundary point k = (1, 0, 0)", "least_direct_gap_eV": 1.89, "least_direct_gap_at": "zone-boundary point k = (1, 0, 0)", "band_gap_with_spin_orbit_eV": 1.79, "sizes_of_the_largest_moments_within_atomic_spheres_μB": {"V": 0.63}}, "ground_state": {"method": "r²SCAN+U", "program": "dft", "energy_above_hull_meV_per_atom": 38, "band_gap_eV": 0.74, "band_gap_with_spin_orbit_eV": 0.74, "magnetic_order": "ferromagnetic", "kind_of_order_is_decided_in_this_method": false}, "notes_on_the_results": {"notes": ["Both edges belong to the majority spin.", "Spin–orbit coupling doesn't change the gap in r²SCAN+U on this structure, and so is taken not to change HSE06's.", "The remaining notes are on the crystal's structure and ground state.", "The magnetic order is undecided, since the lowest states are too close to rank with confidence."]}, "run_times": {"this_property": ["HSE06 single point with band energies (26 atoms, 18 k-points, bands at 2 k-points, spin-polarised): 1.9 min on 16 vCPUs (AMD EPYC)."]}}